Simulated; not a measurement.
{"series": "Core levels after adsorption of substituted benzenes on hydroxylated monoclinic ZrO₂(-111), with 4.5 bridging OH per nm²", "what_changes": "the substituent", "about": "These values are gathered from the members' own records, and the series may have further members that aren't given here. A pair of members is compared in the methods that have both. The methods disagree on it if two put it in opposite orders, each by more than any stated margin, and it's otherwise too close to tell if one is within that margin. Signs are counted likewise. A percentage is null where the mean size is within the margin. Agreement between methods doesn't show that they're right.", "quantities": [{"quantity": "shift of the named atom's line from the free molecule's, in eV", "methods_and_checks": ["Plane-wave PAW DFT in VASP 6.6.1, as the difference of total energies with and without a core hole, corrected on a surface for the hole's periodic images. Each functional takes the same structure, which r²SCAN+rVV10 in our DFT code relaxed, mostly from a learned potential's proposal. Each element's binding energies are tied to one measured line, so the functionals' agreement on their size shows little, and it's their changes between members that test them. The runs have a frozen core, and on our test molecules r²SCAN's 2p shifts of Al, Si, P and S were on average 6 to 7% larger than all-electron PySCF's, by up to 0.6 eV, and some metals' were off by as large a share or more. A small shift whose initial- and final-state parts nearly cancel can be off by a larger one. A member with unlike atoms of an element gives the sort that its note names. Unless the quantity names an element, that atom can be of another element from one member to the next, as the one that binds comes first. Outside metals each face has its own zero, its vacuum level, so a change of binding energy between faces includes that of their potentials, and spectra wouldn't show it as it stands. Members can differ in their site and coverage, and their own records have the known errors."], "members": [{"member": "aniline", "note": "1s of N in aniline, bonded to 2 H and C, and to Zr of the surface; counted from free aniline's N bonded to 2 H and C; its sort is unchecked against measurements", "r²SCAN": -0.88, "HSE06": -0.82, "PBEsol": -0.91}, {"member": "PhSH", "note": "2p3/2 of S in PhSH, bonded to H and C, and to Zr of the surface; counted from free PhSH's S bonded to H and C; its sort is unchecked against measurements", "r²SCAN": -0.57, "HSE06": -0.52, "PBEsol": -0.64}, {"member": "benzaldehyde", "note": "1s of O in benzaldehyde, bonded to C, and to Zr of the surface; counted from free benzaldehyde's O bonded to C; its sort is unchecked against measurements", "r²SCAN": -1.96, "HSE06": -2.01, "PBEsol": -1.94}], "agreement": {"margin": 0.1, "all methods": {"on_each_member's_sign": {"agree": 3, "disagree": 0}, "on_each_pair's_order": {"agree": 3, "disagree": 0}}, "HSE06 against r²SCAN": {"on_each_member's_sign": {"agree": 3, "disagree": 0}, "on_each_pair's_order": {"agree": 3, "disagree": 0}, "mean_difference": 0.02, "mean_absolute_difference_as_percent_of_the_mean_size": 4.7, "mean_absolute_difference_in_changes_between_members_as_percent_of_their_mean_size": 7.9}, "PBEsol against r²SCAN": {"on_each_member's_sign": {"agree": 3, "disagree": 0}, "on_each_pair's_order": {"agree": 3, "disagree": 0}, "mean_difference": -0.0267, "mean_absolute_difference_as_percent_of_the_mean_size": 3.5, "mean_absolute_difference_in_changes_between_members_as_percent_of_their_mean_size": 6.5}}}, {"quantity": "C 1s binding energy from the clean face's vacuum level, in eV", "methods_and_checks": ["Plane-wave PAW DFT in VASP 6.6.1, as the difference of total energies with and without a core hole, corrected on a surface for the hole's periodic images. Each functional takes the same structure, which r²SCAN+rVV10 in our DFT code relaxed, mostly from a learned potential's proposal. Each element's binding energies are tied to one measured line, so the functionals' agreement on their size shows little, and it's their changes between members that test them. The runs have a frozen core, and on our test molecules r²SCAN's 2p shifts of Al, Si, P and S were on average 6 to 7% larger than all-electron PySCF's, by up to 0.6 eV, and some metals' were off by as large a share or more. A small shift whose initial- and final-state parts nearly cancel can be off by a larger one. A member with unlike atoms of an element gives the sort that its note names. Unless the quantity names an element, that atom can be of another element from one member to the next, as the one that binds comes first. Outside metals each face has its own zero, its vacuum level, so a change of binding energy between faces includes that of their potentials, and spectra wouldn't show it as it stands. Members can differ in their site and coverage, and their own records have the known errors."], "members": [{"member": "aniline", "note": "1s of C in aniline, bonded to 2 C and N; its sort is unchecked against measurements", "r²SCAN": 290.58, "HSE06": 290.67, "PBEsol": 290.6}, {"member": "PhSH", "note": "1s of C in PhSH, bonded to 2 C and S; its sort is unchecked against measurements", "r²SCAN": 290.51, "HSE06": 290.6, "PBEsol": 290.55}, {"member": "benzaldehyde", "note": "1s of C in benzaldehyde, bonded to H, O and C, and to O of the surface; its sort is unchecked against measurements", "r²SCAN": 292.58, "HSE06": 292.74, "PBEsol": 292.5}], "agreement": {"margin": 0.1, "all methods": {"on_each_member's_sign": {"agree": 3, "disagree": 0}, "on_each_pair's_order": {"agree": 2, "disagree": 0, "too_close_to_tell": 1}}, "HSE06 against r²SCAN": {"on_each_member's_sign": {"agree": 3, "disagree": 0}, "on_each_pair's_order": {"agree": 2, "disagree": 0, "too_close_to_tell": 1}, "mean_difference": 0.113, "mean_absolute_difference_as_percent_of_the_mean_size": 0.0, "mean_absolute_difference_in_changes_between_members_as_percent_of_their_mean_size": 3.4}, "PBEsol against r²SCAN": {"on_each_member's_sign": {"agree": 3, "disagree": 0}, "on_each_pair's_order": {"agree": 2, "disagree": 0, "too_close_to_tell": 1}, "mean_difference": -0.00667, "mean_absolute_difference_as_percent_of_the_mean_size": 0.0, "mean_absolute_difference_in_changes_between_members_as_percent_of_their_mean_size": 5.8}}}, {"quantity": "shift from the substrate's own line, of a surface atom that the species has changed, in eV", "methods_and_checks": ["Plane-wave PAW DFT in VASP 6.6.1, as the difference of total energies with and without a core hole, corrected on a surface for the hole's periodic images. Each functional takes the same structure, which r²SCAN+rVV10 in our DFT code relaxed, mostly from a learned potential's proposal. Each element's binding energies are tied to one measured line, so the functionals' agreement on their size shows little, and it's their changes between members that test them. The runs have a frozen core, and on our test molecules r²SCAN's 2p shifts of Al, Si, P and S were on average 6 to 7% larger than all-electron PySCF's, by up to 0.6 eV, and some metals' were off by as large a share or more. A small shift whose initial- and final-state parts nearly cancel can be off by a larger one. A member with unlike atoms of an element gives the sort that its note names. Unless the quantity names an element, that atom can be of another element from one member to the next, as the one that binds comes first. Outside metals each face has its own zero, its vacuum level, so a change of binding energy between faces includes that of their potentials, and spectra wouldn't show it as it stands. Members can differ in their site and coverage, and their own records have the known errors."], "members": [{"member": "aniline", "note": "3d5/2 of surface Zr bonded to 6 O, and to N of the species; its sort is unchecked against measurements", "r²SCAN": -0.04, "HSE06": -0.03, "PBEsol": -0.03}, {"member": "PhSH", "note": "3d5/2 of surface Zr bonded to 6 O, and to S of the species; its sort is unchecked against measurements", "r²SCAN": -0.31, "HSE06": -0.32, "PBEsol": -0.29}, {"member": "benzaldehyde", "note": "3d5/2 of surface Zr bonded to 6 O, and to O of the species; its sort is unchecked against measurements", "r²SCAN": 0.18, "HSE06": 0.2, "PBEsol": 0.17}], "agreement": {"margin": 0.1, "all methods": {"on_each_member's_sign": {"agree": 2, "disagree": 0, "too_close_to_tell": 1}, "on_each_pair's_order": {"agree": 3, "disagree": 0}}, "HSE06 against r²SCAN": {"on_each_member's_sign": {"agree": 2, "disagree": 0, "too_close_to_tell": 1}, "on_each_pair's_order": {"agree": 3, "disagree": 0}, "mean_difference": 0.00667, "mean_absolute_difference_as_percent_of_the_mean_size": 7.5, "mean_absolute_difference_in_changes_between_members_as_percent_of_their_mean_size": 6.1}, "PBEsol against r²SCAN": {"on_each_member's_sign": {"agree": 2, "disagree": 0, "too_close_to_tell": 1}, "on_each_pair's_order": {"agree": 3, "disagree": 0}, "mean_difference": 0.00667, "mean_absolute_difference_as_percent_of_the_mean_size": 7.5, "mean_absolute_difference_in_changes_between_members_as_percent_of_their_mean_size": 6.1}}}]}